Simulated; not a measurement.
{"material": "CaNi2Si2", "space_group": "I4/mmm (139)", "method": "Plane-wave PAW DFT in our DFT code, on a perfect, fully ordered crystal, which may really be disordered, or stable only at another pressure or temperature. The main method, r²SCAN, relaxed it at 0 K within its space group, and searched its primitive cell for a lower electronic or magnetic state. Its Fermi surface is in r²SCAN, PBEsol, LAK (the meta-GGA of Lebeda, Aschebrock and Kümmel) and HSE06, all from that structure and any moments, with no further search. Spin–orbit coupling is left out unless it's named. The interpolated bands were cut into sheets at a row of energies, for a thermal mean at 295 K, and Chambers's formula was summed over the electrons' semiclassical orbits on them, without magnetic breakdown. Except in any section on phonons, the scattering isn't calculated. Every state is assumed to have either the same mean free path λ or the same relaxation time, whose size then cancels from the weak-field Hall coefficient. In HSE06 the sheets are the program's coarser ones, since the run with the usual ones failed. The Hall tensors for assumed scattering in HSE06, at 295 K, and any bands' parts of them, come instead from further runs, in which our own code summed the weak-field limit of Chambers's formula over the sheets' triangles, with no orbits. Those sheets were cut at the usual accuracy, though in HSE06 without the program's optional refinement.", "definitions": "The Hall tensor R is that of E = (R B) × J, and is negative for electrons. Its mean is a third of its trace. The Hall density is 1/|eR|, from that mean, and counts the carriers only for a single round pocket. ρλ is the resistivity times an equal path, and its mean is that of the mean conductivity. The Hall mobility is the size of the mean R over the mean resistivity, so in an anisotropic metal it mixes directions. It's left out where the anisotropy is extreme, or puts it above the mobility for every choice of axes. The ballistic conductance is per area of the named plane. x lies along a, y in the plane of a and b, and z at right angles to both.", "tests": "Our tests, as shares of a Hall tensor's largest component (or of 0.5e-10 m³/C, if that is more), for assumed scattering: in the main method, finer meshes and sheets moved about 4,000 metals' tensors at 0 K by a median 0.3%, about one in 100 by over 10%, and the worst by 56%. Our own sum over the triangles stands in for the orbits where the usual sheets failed, where ρλ differs over tenfold between directions, or where the tensors at 0 and 295 K lie very far apart. In PBEsol, VASP with BoltzTraP2 repeated 131 cells of up to 8 atoms within a median 2.5% for equal paths and 5% for equal times, though a tenth were over about 20% off, and the worst 73%. The finer settings moved the mean transverse magnetoresistance at 100 T nm by a median 0.3% of itself and up to 20%, where it's over 0.001%. HSE06's k-mesh is twice as coarse as the others', and neither it nor the phonons' meshes were tested.", "lab_check": "Our Hall coefficients missed their lab check, which was fixed beforehand for equal paths. In 15 nonmagnetic compounds at room temperature, two of them silicides and none an aluminide, the main method's differed from the measured ones by a median 59%, with one sign wrong, and 5 of 14 elements' signs were wrong too. For equal times the compounds' differed by 57%, with no sign wrong. With the phonons' own scattering they differed by 39%, with no sign wrong, in the 14 that gave a value. Most of the measurements are of films or were read off figures, and three doubtful ones were left out. Other studies of three of our worst misses, which we looked for only afterwards, differ from those used by up to tenfold and lie nearer to ours, so these figures may overstate our errors up to twofold.", "series": ["Crystals in I4/mmm with 2 Ni, 2 Si and 1 X in the primitive cell: Hall coefficients", "Crystals in I4/mmm with 1 Ca, 2 Si and 2 X in the primitive cell: Hall coefficients", "Crystals in I4/mmm with 1 Ca, 2 Ni and 2 X in the primitive cell: Hall coefficients"], "doubts": ["Some of these results are doubtful; see the notes after them."], "with_the_phonons'_scattering": "Its phonons weren't calculated, so its stability is unchecked too.", "Hall_coefficient_at_295_K_for_assumed_scattering_1e-10_m3_C": {"r²SCAN": {"equal_mean_free_paths": {"field along a": 0.223, "field along c": 0.935, "mean": 0.461}, "equal_relaxation_times": {"field along a": 1.09, "field along c": 0.432, "mean": 0.874}}, "PBEsol": {"equal_mean_free_paths": {"field along a": 0.183, "field along c": 0.973, "mean": 0.446}, "equal_relaxation_times": {"field along a": 1.04, "field along c": 0.484, "mean": 0.852}}, "LAK": {"equal_mean_free_paths": {"field along a": 0.211, "field along c": 0.971, "mean": 0.464}, "equal_relaxation_times": {"field along a": 1.1, "field along c": 0.509, "mean": 0.9}}, "HSE06": {"equal_mean_free_paths": {"field along a": 0.154, "field along c": 1.04, "mean": 0.449}, "equal_relaxation_times": {"field along a": 0.875, "field along c": 0.527, "mean": 0.759}}}, "its_mean_for_equal_paths": {"sign": "All 4 methods with a value have it positive, though they share that assumption.", "range_across_methods_1e-10_m3_C": 0.018, "as_percent_of_their_mean_size": 4.0}, "from_that_mean": {"r²SCAN": {"sign": "as of holes", "Hall_density_1e22_per_cm3": 13.6, "Hall_density_per_atom": 2.05, "Hall_mobility_for_each_nm_of_path_cm2_V_s": 0.487}, "PBEsol": {"sign": "as of holes", "Hall_density_1e22_per_cm3": 14.0, "Hall_density_per_atom": 2.12, "Hall_mobility_for_each_nm_of_path_cm2_V_s": 0.475}, "LAK": {"sign": "as of holes", "Hall_density_1e22_per_cm3": 13.4, "Hall_density_per_atom": 2.03, "Hall_mobility_for_each_nm_of_path_cm2_V_s": 0.489}, "HSE06": {"sign": "as of holes", "Hall_density_1e22_per_cm3": 13.9, "Hall_density_per_atom": 2.1, "Hall_mobility_for_each_nm_of_path_cm2_V_s": 0.479}}, "by_band_in_r²SCAN_for_equal_paths": {"about": "The bands near the Fermi level, upwards in energy, but for those with next to no part. Two that a screw axis sticks together on a face of the zone count as one.", "bands": [{"percent_of_the_conductivity": 6.6, "part_of_the_mean_Hall_coefficient_1e-10_m3_C": 0.762}, {"percent_of_the_conductivity": 47.4, "part_of_the_mean_Hall_coefficient_1e-10_m3_C": 0.746}, {"percent_of_the_conductivity": 30.6, "part_of_the_mean_Hall_coefficient_1e-10_m3_C": -0.705}, {"percent_of_the_conductivity": 15.4, "part_of_the_mean_Hall_coefficient_1e-10_m3_C": -0.342}]}, "magnetoresistance": {"about": "The rise of the resistivity in a field, in % and to no finer than 0.001, for equal paths. It depends only on the field times the path. A mean is over fields and currents along x, y and z. These values have no lab check. In r²SCAN, PBEsol and LAK the program warned that the magnetoresistance hadn't converged for some directions of the field.", "transverse_mean": {"r²SCAN": {"100 T nm": 1.2, "1000 T nm": 31.0}, "PBEsol": {"100 T nm": 1.2, "1000 T nm": 31.0}, "LAK": {"100 T nm": 1.2, "1000 T nm": 31.0}, "HSE06": {"100 T nm": 1.2, "1000 T nm": 32.0}}, "longitudinal_mean": {"r²SCAN": {"100 T nm": 0.6, "1000 T nm": 16.0}, "PBEsol": {"100 T nm": 0.62, "1000 T nm": 16.0}, "LAK": {"100 T nm": 0.61, "1000 T nm": 16.0}, "HSE06": {"100 T nm": 0.64, "1000 T nm": 17.0}}, "in_r²SCAN_at_100_T_nm": {"field along x": {"current along x": 0.52, "current along y": 0.75, "current along z": 1.5}, "field along y": {"current along x": 0.75, "current along y": 0.52, "current along z": 1.5}, "field along z": {"current along x": 1.2, "current along y": 1.2, "current along z": 0.77}}}, "Fermi_surface": {"r²SCAN": {"rho_lambda_1e-16_ohm_m2": {"along a": 8.73, "along c": 11.3, "mean": 9.45}, "mean_speed_1e5_m_s": 5.84, "ballistic_conductance_1e15_S_m2": {"(001)": 0.643, "(100)": 0.832, "(110)": 0.797, "(101)": 0.829, "(111)": 0.809}}, "PBEsol": {"rho_lambda_1e-16_ohm_m2": {"along a": 8.73, "along c": 11.1, "mean": 9.39}, "mean_speed_1e5_m_s": 5.63, "ballistic_conductance_1e15_S_m2": {"(001)": 0.654, "(100)": 0.833, "(110)": 0.801, "(101)": 0.832, "(111)": 0.813}}, "LAK": {"rho_lambda_1e-16_ohm_m2": {"along a": 8.74, "along c": 11.5, "mean": 9.49}, "mean_speed_1e5_m_s": 5.74, "ballistic_conductance_1e15_S_m2": {"(001)": 0.634, "(100)": 0.831, "(110)": 0.795, "(101)": 0.827, "(111)": 0.806}}, "HSE06": {"rho_lambda_1e-16_ohm_m2": {"along a": 8.82, "along c": 10.7, "mean": 9.38}, "mean_speed_1e5_m_s": 7.41, "ballistic_conductance_1e15_S_m2": {"(001)": 0.675, "(100)": 0.83, "(110)": 0.795, "(101)": 0.832, "(111)": 0.806}}}, "at_0_K": {"Hall_coefficient_1e-10_m3_C": {"r²SCAN": {"equal_mean_free_paths": {"field along a": 0.231, "field along c": 0.943, "mean": 0.468}, "equal_relaxation_times": {"field along a": 1.09, "field along c": 0.436, "mean": 0.872}}}, "largest_change_of_a_component_with_finer_meshes_and_sheets_in_r²SCAN": {"equal_mean_free_paths": {"1e-10_m3_C": 0.0, "percent_of_the_largest_component": 0.0}, "equal_relaxation_times": {"1e-10_m3_C": 0.003, "percent_of_the_largest_component": 0.2}}}, "copper_calculated_likewise": {"Hall_coefficient_at_295_K_1e-10_m3_C": {"with_the_phonons'_scattering": {"r²SCAN": -0.399, "PBEsol": -0.389, "RPBE": -0.477}, "equal_mean_free_paths": {"r²SCAN": -0.357, "PBEsol": -0.358, "LAK": -0.35, "HSE06": -0.375}, "equal_relaxation_times": {"r²SCAN": -0.452, "PBEsol": -0.453, "LAK": -0.444, "HSE06": -0.472}}, "transverse_magnetoresistance_at_100_T_nm_percent": {"r²SCAN": 0.027, "PBEsol": 0.027, "LAK": 0.027, "HSE06": 0.028}}, "structure_in_r²SCAN": {"conventional_cell": {"lengths_A": [3.9611, 3.9611, 9.6457], "angles_deg": [90.0, 90.0, 90.0]}, "primitive_vectors_A": [[-1.9805, 1.9805, 4.8228], [1.9805, -1.9805, 4.8228], [1.9805, 1.9805, -4.8228]], "fractional_sites": [["Ca", 0.0, 0.0, 0.0], ["Ni", 0.75, 0.25, 0.5], ["Ni", 0.25, 0.75, 0.5], ["Si", 0.3691, 0.3691, 0.0], ["Si", 0.6309, 0.6309, 0.0]]}, "notes_on_the_results": {"doubts": ["In HSE06 the program warned of a possible lower state, with a gap or unpaired spins, though true metals can get that warning too. None was searched for.", "In r²SCAN its bands' parts of the mean Hall coefficient for equal paths nearly cancel, so unequal scattering could change even its sign."]}, "run_times": ["r²SCAN relaxation of the crystal, with a search for lower electronic states, in our DFT code (5 atoms): 514 s on 32 vCPUs (AMD EPYC).", "r²SCAN Fermi sheets at 295 K, with their orbits in a magnetic field, in our DFT code (5 atoms): 455 s on 16 vCPUs (Intel Xeon).", "r²SCAN Fermi sheets at 0 K, with their orbits in a magnetic field, in our DFT code, 2 runs (5 atoms): 71 to 110 s each on 16 vCPUs (AMD EPYC 9755, Intel Xeon).", "PBEsol Fermi sheets at 295 K, with their orbits in a magnetic field, in our DFT code (5 atoms): 319 s on 16 vCPUs (AMD EPYC 9755).", "LAK Fermi sheets at 295 K, with their orbits in a magnetic field, in our DFT code (5 atoms): 349 s on 16 vCPUs (AMD EPYC 9755).", "Fermi sheets and their orbits in our DFT code, with no result as it ran out of memory: 297 s on 16 vCPUs (Intel Xeon).", "HSE06 Fermi sheets at 295 K, with their orbits in a magnetic field, in our DFT code (5 atoms): 122 s on 16 vCPUs (Intel Xeon).", "HSE06 Fermi sheets at 295 K, for the sum over their triangles, in our DFT code (5 atoms): 38 s on 16 vCPUs (AMD EPYC)."]}